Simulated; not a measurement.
{"title": "Solution and diffusion of H in amorphous Ta₅₀Si₂₀N₃₀", "host": "amorphous Ta₅₀Si₂₀N₃₀", "guest": "H", "method": "Plane-wave PAW DFT in VASP 6.6.1, as means over periodic cells of 100 to 120 atoms that learned potentials quenched. The learned potential PET-MAD-S 1.6 mapped the guest's sites and hops. r²SCAN chose among them, and relaxed the lowest site and the highest saddle. PBEsol and RPBE are single points on those structures, scaled to their own volumes of the host, and may themselves prefer others. The searches, relaxations and vibrations used 400 eV, the k-point (¼, ¼, ¼), Gaussian smearing of 0.15 eV and, for most elements, cheaper PAW files. The final single points used 500 eV, a shifted 2×2×2 mesh and smearing of 0.1 eV, extrapolated to none, with the files H_GW, N_GW_new, Si, Ta_pv. Atoms were moved without spin. r²SCAN's final run was repeated from starting moments for the glass alone, and for another structure if that or a rough test of its own gained over 0.01 eV. The lower counts, and the other methods have no spin. r²SCAN favours moments, so a few μB in a cell needn't mean that the real glass is magnetic. The potential's own forces on the glass alone were subtracted from it, and we added weak springs against the glass's rearrangements, which it puts too low. Sites and tops were ranked by DFT's single points, less the potential's estimate of their further relaxation, and it also chose the steps of DFT's relaxations. The highest saddle was converged on DFT's forces, has a negative curvature along its mode, and was relaxed to both sides. The energies of the other sites and tops are r²SCAN's single points at structures that the potential relaxed, and so are too high, and can lie over the converged saddle. The chain's neighbours and jumps are all the potential's, and its sample of places is spread evenly over the potential's ranking.", "lab_check": "This sort of case hasn't been checked against measurements. For H in metallic glasses, the same calculation mostly gave barriers that were too high, by 30 to 80%, and too low a D.", "known_errors": "Six cells with H, O or F were repeated in r²SCAN in four ways: on a 3×3×3 mesh, at 600 eV with more exact PAW files, relaxed on the final settings, and in a second program (our DFT code). The activation energy of diffusion moved by at most 0.08 eV or 6%, and the solution energy by at most 0.03 eV or 14% for H, and 0.11 eV or 3% for O and F. The search can err by more. A harder map, from another seed, changed neither energy in three cells with H. In six with O or F it left the solution energy alone, and changed the activation energy by −7 to +3%, or once by −13% through a fall of the glass's own. In three with Cl it moved the solution energy by −0.9 to +0.2 eV (up to 70%), and the activation energy by −8 to +39%. Relaxing four more sites in DFT gave a lower total energy in 2 of 12 cells with O or F, by 8 and 24% of the activation energy, perhaps through falls of the glass's own. No other guest had these tests. They came before a further search, with the guest in each host atom's place, which a cell names if it had it. Between the cells of one glass, the activation energy of diffusion has a standard deviation of about 15%. The solution energy's is 0.06 eV for H in alloys and 0.2 eV in nitrides and carbides (of a typical 0.4 eV), 0.2 to 0.3 eV for N, O and F (about 10%), 0.3 to 0.4 eV for B, C and Cl (35 to 50%), and 0.2, 0.45 and 0.7 eV for He, S and Ar (about 20%). Br's is 0.7 eV, as large as its typical value. A smaller difference between two hosts may be chance.", "the_host": {"cells": "3 periodic cells with no surface, chosen from four or five for a low energy and no strong Bragg peak, though so small a cell can be partly ordered or demixed. Learned potentials quenched them from the melt (NEP89, under 1 GPa, at about 9, 30 and 100 K/ps), with springs to keep hot anions from pairing. The learned PET-MAD-S 1.6 annealed each briefly and kept whichever of 750 or more local disturbances, swaps of unlike atoms among them, lowered it, and r²SCAN relaxed it to about zero stress, in our DFT code, which also gave its density and modulus. Such a glass can still settle further, and a deposited film can be more porous, less pure or crystalline.", "atoms_in_a_cell": {"N": 33, "Si": 22, "Ta": 55}, "density_g_cm3": 12.28, "rough_bulk_modulus_GPa": 220.0, "N_within_2.2_Å_of_a_Si_by_cell": [0.1, 0.2, 0.1], "caveat": "So fast a quench may leave Si with fewer N than a real film has."}, "definitions": "The guest is one added, neutral atom in a cell of fixed size. No atom is taken out, so a slow reaction with the film could end lower. Its solution energy is that of the lowest site found, over the glass and one atom's share of H₂ gas, in the same method. The activation energy of permeation is that of the highest saddle on the lowest chain of hops found that repeats without end, in whichever direction is easiest, from the same zero, and can be negative. That of diffusion is the difference of the two. Both are for a dilute guest that has found the lowest site, with no pores, surfaces or other guests, and none of the three includes vibrations. A chain restores the glass once in each period, so any easier way that leaves it changed, as by trading places with its atoms, is missed. Sites at which the potential shows that the glass has had a fall of its own aren't used. Where DFT still finds that the glass's moves at the site or the saddle lower it without the guest, that energy counts from the lower glass. The guest's own damage can hide such a fall, and none is taken out of the total energies of the chain and the other places. Vibrations are the guest's own, harmonic, with the host held, and at the saddle the two highest count. All three can be real there, since the unstable mode also moves the host. A zero-point term is to be added to its energy. D can be off by several orders of magnitude, and by most when cold. It's the chain's mean squared jump times the quantum harmonic rate from the lowest site over the highest saddle, with no tunnelling, no other sites filled and no other saddles. Its mean over the cells is geometric. A partial volume comes from the rise in pressure and the host's rough bulk modulus, and so does the estimated change at a relaxed volume, which isn't included in any value. Neighbours are at most 15% farther than the nearest atom, or 28% once each distance is divided by the sum of the two covalent radii. atoms_near gives the x, y and z from the guest, in Å, of the atoms within 3.4 Å. Charges are Bader's.", "means_over_the_cells": {"solution_energy_eV": {"r²SCAN": -0.19, "PBEsol": -0.33, "RPBE": -0.03}, "activation_energy_of_permeation_eV": {"r²SCAN": 0.92, "PBEsol": 0.7, "RPBE": 0.99}, "activation_energy_of_diffusion_eV": {"r²SCAN": 1.11, "PBEsol": 1.03, "RPBE": 1.02}, "zero-point_terms_eV": {"r²SCAN": {"solution_energy": 0.09, "activation_energy_of_permeation": 0.01, "activation_energy_of_diffusion": -0.08}}, "log10_of_D_in_m²_per_s": {"25 °C": {"r²SCAN": -24.1, "PBEsol": -22.8, "RPBE": -22.6, "spread": 1.5}, "100 °C": {"r²SCAN": -20.5, "PBEsol": -19.5, "RPBE": -19.3, "spread": 1.2}, "400 °C": {"r²SCAN": -14.1, "PBEsol": -13.5, "RPBE": -13.4, "spread": 0.7}}, "log10_of_the_ideal_gas's_pressure_in_bar_that_half_fills_the_lowest_site": {"25 °C": {"r²SCAN": 1.9, "PBEsol": -2.8, "RPBE": 7.3, "spread": 10.1}, "100 °C": {"r²SCAN": 2.9, "PBEsol": -0.8, "RPBE": 7.2, "spread": 8.1}, "400 °C": {"r²SCAN": 4.8, "PBEsol": 2.7, "RPBE": 7.2, "spread": 4.5}}}, "methods_agree_on_the_sign_of": {"solution_energy": true, "activation_energy_of_permeation": true}, "methods'_spread_as_a_%_of_the_activation_energy_of_diffusion": 8, "by_cell": {"cell 1": {"search": "On the potential, 420 starts, 100 shakes of the lower sites and 252 rough paths gave sites at 135 places over 1 Å apart, and 32 saddles. No saddles were found to join 3 of the paths that were refined, which count by their highest points.", "solution_energy_eV": {"r²SCAN": -0.1, "PBEsol": -0.32, "RPBE": 0.04}, "activation_energy_of_permeation_eV": {"r²SCAN": 0.86, "PBEsol": 0.63, "RPBE": 0.93}, "activation_energy_of_diffusion_eV": {"r²SCAN": 0.97, "PBEsol": 0.95, "RPBE": 0.89}, "r²SCAN": {"lowest_site": {"neighbours_Å": "Ta 1.91, Ta 1.97, Ta 2.00, Ta 2.05", "charge_e": -0.64, "cell's_moment_μB": {"with_the_guest": 0.0, "glass_alone": 0.0}, "wavenumbers_per_cm": "956, 1154, 1396", "partial_volume_Å³": 1.9, "estimated_change_at_a_relaxed_volume_eV": -0.01, "host's_largest_move_Å": "Ta 0.10", "without_the_guest": "the glass relaxes back", "atoms_near": "Ta -1.27 0.70 -1.25; Ta 1.66 -0.08 -1.06; Ta -0.34 1.24 1.53; Ta 0.13 -1.81 0.94; Si 2.14 -0.06 1.61; N -1.83 1.97 0.33; Si -2.20 -0.71 1.92; Ta -0.24 -2.04 -2.43; Ta -2.44 -2.15 -0.45; Ta 2.20 2.37 0.60; N -3.15 -0.28 -1.05"}, "highest_saddle": {"neighbours_Å": "Si 1.88, Ta 1.91, Ta 2.35", "charge_e": -0.53, "cell's_moment_μB": {"with_the_guest": 0.0, "glass_alone": 0.0}, "wavenumbers_per_cm": "796i, 737, 1474", "partial_volume_Å³": 0.4, "estimated_change_at_a_relaxed_volume_eV": 0.0, "host's_largest_move_Å": "Si 0.87", "without_the_guest": "the glass relaxes back", "atoms_near": "Si -0.47 1.80 -0.26; Ta -0.07 -1.74 0.78; Si 0.72 -0.57 -2.03; Ta 1.38 0.55 1.81; Ta -1.81 -0.41 -1.60; Si -1.39 0.15 2.04; N 1.13 -2.07 -1.00; N 2.86 0.36 0.22; N -1.68 -2.40 -0.51; Ta 2.14 1.80 -1.26; Ta 2.78 -1.68 0.21"}, "total_energies_over_the_lowest_site's_on_the_searches'_settings_eV": {"an_even_sample_of_the_places": [["3 Ta", 0.19], ["1 Si, 2 Ta", 0.42], ["1 Si, 2 Ta", 0.46], ["1 Si, 3 Ta", 0.58], ["1 Si, 2 Ta", 0.65], ["1 Si, 3 Ta", 0.95], ["1 Si, 3 Ta", 1.28], ["1 Si, 3 Ta", 1.1], ["1 N, 3 Ta", 1.46], ["1 N, 4 Ta", 1.95]], "one_period_of_the_chain": [{"from": "1 Si, 2 Ta", "site_eV": 0.74, "jump_Å": 1.5, "through": "1 Si, 2 Ta", "converged_saddle_eV": 0.98}, {"from": "1 Si, 2 Ta", "site_eV": 0.81, "jump_Å": 2.2, "through": "1 Si, 1 Ta", "rough_path's_top_eV": 0.93}, {"from": "1 Si, 2 Ta", "site_eV": 0.66, "jump_Å": 1.7, "through": "1 Si, 1 Ta", "top_eV": 0.89}, {"from": "2 Ta", "site_eV": 0.64, "jump_Å": 1.0, "saddle": "none on the potential"}, {"from": "1 Si, 2 Ta", "site_eV": 0.62, "jump_Å": 2.0, "through": "2 Si, 1 Ta", "top_eV": 0.85}, {"from": "1 Si, 2 Ta", "site_eV": 0.67, "jump_Å": 1.7, "through": "1 Si, 1 Ta", "top_eV": 0.81}, {"from": "1 Si, 1 Ta", "site_eV": 0.47, "jump_Å": 1.2, "through": "2 Ta", "top_eV": 0.6}, {"from": "1 Si, 2 Ta", "site_eV": 0.53, "jump_Å": 2.1, "through": "1 Si, 2 Ta", "top_eV": 1.02}, {"from": "1 Si, 2 Ta", "site_eV": 0.74, "jump_Å": 2.1, "through": "2 Si, 3 Ta", "top_eV": 0.74}, {"from": "3 Ta", "site_eV": 0.3, "jump_Å": 1.2, "through": "1 Si, 2 Ta", "top_eV": 0.69}, {"from": "1 Si, 3 Ta", "site_eV": 0.53, "jump_Å": 1.9, "through": "1 Si, 3 Ta", "top_eV": 0.75}, {"from": "4 Ta", "site_eV": 0.35, "jump_Å": 1.0, "through": "5 Ta", "top_eV": 0.46}, {"from": "4 Ta", "site_eV": 0.31, "jump_Å": 1.9, "saddle": "none on the potential"}]}}}, "cell 2": {"search": "On the potential, 431 starts, 100 shakes of the lower sites and 282 rough paths gave sites at 147 places over 1 Å apart, and 32 saddles. No saddles were found to join 5 of the paths that were refined, which count by their highest points.", "solution_energy_eV": {"r²SCAN": -0.26, "PBEsol": -0.39, "RPBE": -0.08}, "activation_energy_of_permeation_eV": {"r²SCAN": 0.91, "PBEsol": 0.66, "RPBE": 0.98}, "activation_energy_of_diffusion_eV": {"r²SCAN": 1.16, "PBEsol": 1.06, "RPBE": 1.06}, "r²SCAN": {"lowest_site": {"neighbours_Å": "Ta 1.88, Ta 1.91, Ta 1.95", "charge_e": -0.6, "cell's_moment_μB": {"with_the_guest": 0.0, "glass_alone": 0.0}, "wavenumbers_per_cm": "886, 1423, 1556", "partial_volume_Å³": 1.6, "estimated_change_at_a_relaxed_volume_eV": -0.01, "host's_largest_move_Å": "Ta 0.07", "without_the_guest": "the glass relaxes back", "atoms_near": "Ta 1.01 -0.07 -1.58; Ta 0.14 -1.72 0.83; Ta -1.72 0.42 -0.82; N -1.20 2.03 0.35; N 1.59 -1.91 -0.75; Si 1.35 0.19 2.26; Si 2.13 1.54 0.38; Ta -1.15 1.11 2.25; N -0.27 1.53 -2.37; Ta 0.29 2.83 -0.84; N -2.94 0.14 0.82; Ta 3.16 -0.95 0.56"}, "highest_saddle": {"neighbours_Å": "Si 1.74, Ta 1.89", "charge_e": -0.59, "cell's_moment_μB": {"with_the_guest": 0.0, "glass_alone": 0.0}, "wavenumbers_per_cm": "722i, 803, 1458", "partial_volume_Å³": 1.6, "estimated_change_at_a_relaxed_volume_eV": -0.01, "host's_largest_move_Å": "Si 0.17", "without_the_guest": "the glass relaxes back", "atoms_near": "Si -1.01 -1.40 0.15; Ta -0.79 1.57 -0.70; Si 1.77 0.73 -0.68; Ta 0.54 -1.22 -2.10; Si 1.19 -1.03 1.94; Ta -2.09 0.53 1.84; Si -3.03 0.12 -0.45; Ta 2.19 1.35 1.93; N -2.55 0.64 -2.06; Ta 1.17 -3.14 0.46"}, "total_energies_over_the_lowest_site's_on_the_searches'_settings_eV": {"an_even_sample_of_the_places": [["3 Ta", 0.34], ["3 Ta", 0.47], ["1 N, 3 Ta", 0.86], ["3 Ta", 0.95], ["2 Si, 2 Ta", 1.09], ["1 Si, 3 Ta", 1.07], ["1 Si, 3 Ta", 1.25], ["1 Si, 3 Ta", 1.28], ["1 N, 3 Ta", 1.88], ["3 N, 3 Ta", 2.41]], "one_period_of_the_chain": [{"from": "1 Si, 2 Ta", "site_eV": 0.64, "jump_Å": 1.7, "through": "1 Si, 1 Ta", "converged_saddle_eV": 1.18}, {"from": "1 Si, 2 Ta", "site_eV": 0.9, "jump_Å": 1.5, "through": "2 Si, 1 Ta", "top_eV": 1.06}, {"from": "1 Si, 2 Ta", "site_eV": 0.73, "jump_Å": 0.8, "through": "1 Si, 3 Ta", "top_eV": 0.75}, {"from": "1 Si, 3 Ta", "site_eV": 0.79, "jump_Å": 1.4, "through": "2 Si, 4 Ta", "top_eV": 1.19}, {"from": "1 Si, 3 Ta", "site_eV": 1.0, "jump_Å": 1.6, "through": "1 Si, 2 Ta", "top_eV": 1.18}, {"from": "3 Ta", "site_eV": 0.95, "jump_Å": 2.0, "through": "1 Si, 3 Ta", "converged_saddle_eV": 1.06}, {"from": "3 Ta", "site_eV": 0.55, "jump_Å": 1.0, "through": "1 N, 3 Ta", "top_eV": 0.68}, {"from": "3 Ta", "site_eV": 0.57, "jump_Å": 1.2, "through": "2 Ta", "top_eV": 0.84}, {"from": "3 Ta", "site_eV": 0.77, "jump_Å": 1.3, "through": "1 Si, 2 Ta", "converged_saddle_eV": 0.76}, {"from": "1 Si, 2 Ta", "site_eV": 1.42, "jump_Å": 1.5, "through": "1 Si, 2 Ta", "converged_saddle_eV": 1.05}, {"from": "1 N, 2 Ta", "site_eV": 1.09, "jump_Å": 2.2, "through": "2 Ta", "top_eV": 1.29}, {"from": "3 Ta", "site_eV": 0.53, "jump_Å": 1.9, "through": "3 Ta", "rough_path's_top_eV": 0.66}, {"from": "4 Ta", "site_eV": 0.63, "jump_Å": 1.5, "through": "3 Ta", "top_eV": 0.84}, {"from": "3 Ta", "site_eV": 0.4, "jump_Å": 1.5, "through": "1 Si, 3 Ta", "top_eV": 1.24}, {"from": "2 Ta", "site_eV": 1.1, "jump_Å": 1.5, "through": "1 Si, 2 Ta", "top_eV": 1.18}, {"from": "1 Si, 1 Ta", "site_eV": 0.75, "jump_Å": 1.4, "through": "1 Si, 3 Ta", "top_eV": 0.76}, {"from": "1 Si, 1 Ta", "site_eV": 0.51, "jump_Å": 1.8, "through": "1 Ta", "top_eV": 0.75}, {"from": "3 Ta", "site_eV": 0.26, "jump_Å": 2.3, "through": "2 Ta", "top_eV": 1.11}, {"from": "4 Ta", "site_eV": 0.42, "jump_Å": 1.2, "through": "3 Ta", "top_eV": 0.51}, {"from": "3 Ta", "site_eV": 0.31, "jump_Å": 1.1, "saddle": "none on the potential"}]}}}, "cell 3": {"search": "On the potential, 422 starts, 100 shakes of the lower sites and 283 rough paths gave sites at 132 places over 1 Å apart, and 50 saddles. No saddles were found to join 5 of the paths that were refined, which count by their highest points.", "solution_energy_eV": {"r²SCAN": -0.22, "PBEsol": -0.27, "RPBE": -0.05}, "activation_energy_of_permeation_eV": {"r²SCAN": 0.98, "PBEsol": 0.82, "RPBE": 1.06}, "activation_energy_of_diffusion_eV": {"r²SCAN": 1.2, "PBEsol": 1.09, "RPBE": 1.1}, "r²SCAN": {"lowest_site": {"neighbours_Å": "Ta 1.85, Ta 1.85", "charge_e": -0.48, "cell's_moment_μB": {"with_the_guest": 0.0, "glass_alone": 0.0}, "wavenumbers_per_cm": "621, 1303, 1731", "partial_volume_Å³": 2.5, "estimated_change_at_a_relaxed_volume_eV": -0.01, "host's_largest_move_Å": "Si 0.16", "without_the_guest": "the glass relaxes back", "atoms_near": "Ta -0.79 -0.65 -1.54; Ta 1.85 0.01 -0.06; N -1.89 1.26 -0.80; Si -1.08 -2.04 0.86; Si -2.53 -0.01 0.37; N 1.57 0.21 2.02; N 1.41 -0.75 -2.07; Si 0.85 2.35 -0.83; N -1.95 0.88 1.86; N 1.65 -2.24 0.66; Ta -1.08 2.60 0.91; Ta -0.36 0.78 3.24; Ta 1.41 -2.76 -1.31; Ta 1.16 -1.76 2.66"}, "highest_saddle": {"neighbours_Å": "Si 1.53, Ta 2.23, Ta 2.41", "charge_e": -0.63, "cell's_moment_μB": {"with_the_guest": 0.0, "glass_alone": 0.0}, "wavenumbers_per_cm": "312i, 722, 1851", "partial_volume_Å³": 2.4, "estimated_change_at_a_relaxed_volume_eV": -0.01, "host's_largest_move_Å": "N 0.22", "without_the_guest": "the glass relaxes back", "atoms_near": "Si 0.31 0.17 -1.49; N 0.51 -0.40 1.89; Ta 1.11 1.51 1.21; Ta -1.56 0.41 1.79; N -2.47 -0.09 -0.09; Si 2.05 -1.35 -0.84; Ta -2.12 1.32 -1.62; Ta -0.24 -2.34 1.88; N -1.09 -2.84 -0.01; Ta 2.57 -1.02 1.56; Ta 0.72 2.77 -1.40"}, "total_energies_over_the_lowest_site's_on_the_searches'_settings_eV": {"an_even_sample_of_the_places": [["4 Ta", 0.33], ["4 Ta", 0.42], ["1 Si, 3 Ta", 0.58], ["1 Si, 2 Ta", 0.84], ["2 Si, 2 Ta", 0.77], ["1 Si, 2 Ta", 0.87], ["1 Si, 2 Ta", 1.07], ["2 Si, 2 Ta", 1.22], ["1 N, 3 Ta", 1.52], ["1 N, 3 Ta", 1.91]], "one_period_of_the_chain": [{"from": "3 Ta", "site_eV": 0.18, "jump_Å": 2.6, "through": "1 Si, 2 Ta", "converged_saddle_eV": 1.19}, {"from": "1 Si, 1 Ta", "site_eV": 1.14, "jump_Å": 1.1, "saddle": "none on the potential"}, {"from": "1 Si, 1 Ta", "site_eV": 0.98, "jump_Å": 1.5, "through": "1 Si, 1 Ta", "top_eV": 1.18}, {"from": "2 Ta", "site_eV": 0.66, "jump_Å": 2.1, "through": "1 Si, 3 Ta", "top_eV": 1.02}, {"from": "4 Ta", "site_eV": 0.45, "jump_Å": 1.7, "through": "1 N, 2 Ta", "top_eV": 0.78}, {"from": "3 Ta", "site_eV": 0.75, "jump_Å": 1.5, "through": "3 Ta", "top_eV": 1.09}, {"from": "1 N, 4 Ta", "site_eV": 0.92, "jump_Å": 1.1, "through": "4 Ta", "top_eV": 0.9}, {"from": "4 Ta", "site_eV": 0.57, "jump_Å": 1.0, "through": "3 Ta", "top_eV": 0.79}, {"from": "1 Si, 3 Ta", "site_eV": 0.8, "jump_Å": 1.0, "through": "1 Si, 2 Ta", "top_eV": 0.93}, {"from": "1 Si, 2 Ta", "site_eV": 1.04, "jump_Å": 1.8, "through": "2 Ta", "top_eV": 1.06}, {"from": "4 Ta", "site_eV": 0.62, "jump_Å": 2.0, "through": "3 Ta", "top_eV": 0.98}, {"from": "3 Ta", "site_eV": 0.74, "jump_Å": 2.3, "through": "1 N, 1 Si, 3 Ta", "top_eV": 1.08}, {"from": "2 Ta", "site_eV": 0.08, "jump_Å": 2.5, "through": "1 Si, 3 Ta", "top_eV": 1.14}, {"from": "3 Ta", "site_eV": 0.83, "jump_Å": 2.7, "through": "1 Si, 1 Ta", "rough_path's_top_eV": 0.99}, {"from": "1 Si, 1 Ta", "site_eV": 0.71, "jump_Å": 2.6, "through": "1 Si, 1 Ta", "top_eV": 0.74}]}}}}, "run_times": ["r²SCAN relaxation of the glass alone, in VASP, 3 runs (110 atoms): 394 to 551 s each on 16 vCPUs (AMD EPYC, Intel Xeon).", "a map of the guest's sites and hops on the learned potential PET-MAD-S 1.6, 3 runs (111 atoms): 2,470 to 3,538 s each on 32 vCPUs (AMD EPYC).", "r²SCAN single points, relaxations and vibrations at the guest's sites, in VASP, 3 runs (111 atoms): 1,390 to 2,051 s each on 32 vCPUs (AMD EPYC).", "final r²SCAN single point without spin, in VASP, 9 runs (110 to 111 atoms): 751 to 1,437 s each on 32 vCPUs (AMD EPYC, Intel Xeon).", "final r²SCAN single point with spin, in VASP, 3 runs (110 atoms): 1,264 to 1,967 s each on 32 vCPUs (AMD EPYC, Intel Xeon).", "r²SCAN single points with and without spin, in VASP, 6 runs (111 atoms): 418 to 1,102 s each on 16 vCPUs (AMD EPYC, Intel Xeon).", "final PBEsol single point without spin, in VASP, 9 runs (110 to 111 atoms): 283 to 459 s each on 32 vCPUs (AMD EPYC, Intel Xeon).", "final RPBE single point without spin, in VASP, 9 runs (110 to 111 atoms): 323 to 647 s each on 32 vCPUs (AMD EPYC).", "r²SCAN relaxation of the glass with its guest taken out, in VASP, 6 runs (110 atoms): 317 to 775 s each on 16 vCPUs (AMD EPYC, Intel Xeon).", "r²SCAN single points, saddles and vibrations along the guest's chains of hops, in VASP, 3 runs (111 atoms): 2,978 to 12,017 s each on 32 vCPUs (AMD EPYC).", "r²SCAN single points of the guest's gas or crystal, in VASP (2 atoms): 302 s on 16 vCPUs (AMD EPYC).", "PBEsol single points of the guest's gas or crystal, in VASP (2 atoms): 202 s on 16 vCPUs (AMD EPYC).", "RPBE single points of the guest's gas or crystal, in VASP (2 atoms): 217 s on 16 vCPUs (AMD EPYC)."]}